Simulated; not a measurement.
{"series": "Responses to fields and strains: Fluorite oxides with 3 Cd on cation sites and 3 anion vacancies, in a cell of 32 formula units, stress-free", "what_changes": "the host", "about": "These values are gathered from the members' own records, and the series may have further members that aren't given here. A pair of members is compared in the methods that have both. The methods disagree on it if two put it in opposite orders, each by more than any stated margin, and it's otherwise too close to tell if one is within that margin. Signs are counted likewise. A percentage is null where the mean size is within the margin. Agreement between methods doesn't show that they're right.", "quantities": [{"quantity": "the polar phase's mean static permittivity", "methods_and_checks": ["DFT, for one domain at 0 K, from structures that the learned potential PET-MAD proposed. Each functional has its own relaxations. Against measurements, the static permittivity of stress-free cells in r²SCAN+rVV10 had errors of −31 to +145% (8 values) in HfO2 and its alloys and −11 to +27% (6 values) in ZrO2 and its alloys."], "members": [{"member": "Hf0.5Zr0.5O2", "note": "In every method the polar cell lies 35 to 37% of the way from the pure phase to the tetragonal phase, so its piezoelectric constants can be far from an undistorted one's. Of two searches for the stress-free polar phase, before any neutral vacancy was added, the less distorted cell was kept, which lay 34% of the way to another phase or variant. The other, at 39%, was 5 meV per formula unit lower in r²SCAN+rVV10. The polar phase's ions don't respond linearly to fields of ±1 MV/cm in r²SCAN+rVV10, so its linear values may hold only for much smaller ones.", "r²SCAN+rVV10": 28.5, "r²SCAN": 31.0, "PBEsol": 30.9, "HSE06": 30.1}, {"member": "HfO2", "r²SCAN+rVV10": 23.6, "r²SCAN": 24.5, "PBEsol": 23.6, "LDA": 22.3, "HSE06": 22.6}, {"member": "ZrO2", "note": "In every method the polar cell lies 30 to 31% of the way from the pure phase to the tetragonal phase, so its piezoelectric constants can be far from an undistorted one's. The polar phase's ions don't respond linearly to fields of ±1 MV/cm in r²SCAN+rVV10, so its linear values may hold only for much smaller ones.", "r²SCAN+rVV10": 32.7, "r²SCAN": 31.2, "PBEsol": 33.3, "HSE06": 29.6}], "agreement": {"margin": 0.3, "all methods": {"on_each_member's_sign": {"agree": 3, "disagree": 0}, "on_each_pair's_order": {"agree": 2, "disagree": 1}}, "r²SCAN against r²SCAN+rVV10": {"on_each_member's_sign": {"agree": 3, "disagree": 0}, "on_each_pair's_order": {"agree": 2, "disagree": 0, "too_close_to_tell": 1}, "mean_difference": 0.633, "mean_absolute_difference_as_percent_of_the_mean_size": 5.8, "mean_absolute_difference_in_changes_between_members_as_percent_of_their_mean_size": 44.0}, "PBEsol against r²SCAN+rVV10": {"on_each_member's_sign": {"agree": 3, "disagree": 0}, "on_each_pair's_order": {"agree": 3, "disagree": 0}, "mean_difference": 1.0, "mean_absolute_difference_as_percent_of_the_mean_size": 3.5, "mean_absolute_difference_in_changes_between_members_as_percent_of_their_mean_size": 26.4}, "HSE06 against r²SCAN+rVV10": {"on_each_member's_sign": {"agree": 3, "disagree": 0}, "on_each_pair's_order": {"agree": 2, "disagree": 1}, "mean_difference": -0.833, "mean_absolute_difference_as_percent_of_the_mean_size": 6.7, "mean_absolute_difference_in_changes_between_members_as_percent_of_their_mean_size": 51.6}}}, {"quantity": "the polar phase's e33, in C/m²", "methods_and_checks": ["DFT, for one domain at 0 K, from structures that the learned potential PET-MAD proposed. Each functional has its own relaxations. Signs are for an axis along the polarisation, as counted from the fluorite structure. This quantity wasn't checked against measurements in HfO2 or ZrO2."], "members": [{"member": "Hf0.5Zr0.5O2", "note": "In every method the polar cell lies 35 to 37% of the way from the pure phase to the tetragonal phase, so its piezoelectric constants can be far from an undistorted one's. Of two searches for the stress-free polar phase, before any neutral vacancy was added, the less distorted cell was kept, which lay 34% of the way to another phase or variant. The other, at 39%, was 5 meV per formula unit lower in r²SCAN+rVV10. The polar phase's ions don't respond linearly to fields of ±1 MV/cm in r²SCAN+rVV10, so its linear values may hold only for much smaller ones.", "r²SCAN": -0.74, "PBEsol": -0.34, "HSE06": -0.51}, {"member": "HfO2", "r²SCAN": -0.98, "PBEsol": -1.0, "HSE06": -0.85}, {"member": "ZrO2", "note": "In every method the polar cell lies 30 to 31% of the way from the pure phase to the tetragonal phase, so its piezoelectric constants can be far from an undistorted one's. The polar phase's ions don't respond linearly to fields of ±1 MV/cm in r²SCAN+rVV10, so its linear values may hold only for much smaller ones.", "r²SCAN": 0.7, "PBEsol": 0.63, "HSE06": 0.78}]}, {"quantity": "the polar phase's d33 with its plane clamped, in pm/V", "methods_and_checks": ["DFT, for one domain at 0 K, from structures that the learned potential PET-MAD proposed. Each functional has its own relaxations. Signs are for an axis along the polarisation, as counted from the fluorite structure. This quantity wasn't checked against measurements in HfO2 or ZrO2."], "members": [{"member": "Hf0.5Zr0.5O2", "note": "In every method the polar cell lies 35 to 37% of the way from the pure phase to the tetragonal phase, so its piezoelectric constants can be far from an undistorted one's. Of two searches for the stress-free polar phase, before any neutral vacancy was added, the less distorted cell was kept, which lay 34% of the way to another phase or variant. The other, at 39%, was 5 meV per formula unit lower in r²SCAN+rVV10. The polar phase's ions don't respond linearly to fields of ±1 MV/cm in r²SCAN+rVV10, so its linear values may hold only for much smaller ones.", "r²SCAN": -3.32, "PBEsol": -1.17, "HSE06": -1.94}, {"member": "HfO2", "r²SCAN": -2.37, "PBEsol": -2.77, "LDA": -3.08, "HSE06": -2.17}, {"member": "ZrO2", "note": "In every method the polar cell lies 30 to 31% of the way from the pure phase to the tetragonal phase, so its piezoelectric constants can be far from an undistorted one's. The polar phase's ions don't respond linearly to fields of ±1 MV/cm in r²SCAN+rVV10, so its linear values may hold only for much smaller ones.", "r²SCAN": 1.93, "PBEsol": 1.77, "HSE06": 2.14}]}, {"quantity": "the tetragonal phase's mean static permittivity", "methods_and_checks": ["DFT, for one domain at 0 K, from structures that the learned potential PET-MAD proposed. Each functional has its own relaxations. Against measurements, the static permittivity of stress-free cells in r²SCAN+rVV10 had errors of −31 to +145% (8 values) in HfO2 and its alloys and −11 to +27% (6 values) in ZrO2 and its alloys."], "members": [{"member": "Hf0.5Zr0.5O2", "note": "In every method the tetragonal cell has distorted with the cell's own period, and only 44 to 61% of the Hf and Zr that could have eight bonds keep them. That can halve its permittivity. In r²SCAN+rVV10 the tetragonal cell would deform if it were wholly free, so its permittivity is only that of a held cell. The other methods weren't tested for that.", "PBEsol": 31.0, "LDA": 32.9, "HSE06": 30.3}, {"member": "HfO2", "note": "In every method the tetragonal cell has distorted with the cell's own period, and only 39 to 55% of the Hf and Zr that could have eight bonds keep them. That can halve its permittivity. The tetragonal phase's ions don't respond linearly to fields of ±1 MV/cm in r²SCAN+rVV10, so its linear values may hold only for much smaller ones.", "r²SCAN+rVV10": 30.9, "r²SCAN": 29.6, "PBEsol": 31.2, "LDA": 27.9, "HSE06": 35.1}, {"member": "ZrO2", "note": "In r²SCAN+rVV10, r²SCAN, PBEsol and HSE06 the tetragonal cell has distorted with the cell's own period, and only 61 to 66% of the Hf and Zr that could have eight bonds keep them. That can halve its permittivity. The other methods are in a less distorted form.", "r²SCAN+rVV10": 31.8, "r²SCAN": 33.5, "PBEsol": 33.8, "LDA": 33.5, "HSE06": 31.7}]}, {"quantity": "the monoclinic phase's mean static permittivity", "methods_and_checks": ["DFT, for one domain at 0 K, from structures that the learned potential PET-MAD proposed. Each functional has its own relaxations. Against measurements, the static permittivity of stress-free cells in r²SCAN+rVV10 had errors of −31 to +145% (8 values) in HfO2 and its alloys and −11 to +27% (6 values) in ZrO2 and its alloys."], "members": [{"member": "Hf0.5Zr0.5O2", "r²SCAN+rVV10": 18.7, "r²SCAN": 19.1, "PBEsol": 19.7, "LDA": 18.6, "HSE06": 18.7}, {"member": "HfO2", "r²SCAN+rVV10": 17.2, "r²SCAN": 17.9, "PBEsol": 18.6, "LDA": 17.5, "HSE06": 17.0}, {"member": "ZrO2", "r²SCAN+rVV10": 19.9, "r²SCAN": 20.4, "PBEsol": 20.9, "LDA": 19.6, "HSE06": 19.9}], "agreement": {"margin": 0.2, "all methods": {"on_each_member's_sign": {"agree": 3, "disagree": 0}, "on_each_pair's_order": {"agree": 3, "disagree": 0}}, "r²SCAN against r²SCAN+rVV10": {"on_each_member's_sign": {"agree": 3, "disagree": 0}, "on_each_pair's_order": {"agree": 3, "disagree": 0}, "mean_difference": 0.533, "mean_absolute_difference_as_percent_of_the_mean_size": 2.9, "mean_absolute_difference_in_changes_between_members_as_percent_of_their_mean_size": 11.1}, "PBEsol against r²SCAN+rVV10": {"on_each_member's_sign": {"agree": 3, "disagree": 0}, "on_each_pair's_order": {"agree": 3, "disagree": 0}, "mean_difference": 1.13, "mean_absolute_difference_as_percent_of_the_mean_size": 6.1, "mean_absolute_difference_in_changes_between_members_as_percent_of_their_mean_size": 14.8}, "LDA against r²SCAN+rVV10": {"on_each_member's_sign": {"agree": 3, "disagree": 0}, "on_each_pair's_order": {"agree": 3, "disagree": 0}, "mean_difference": -0.0333, "mean_absolute_difference_as_percent_of_the_mean_size": 1.3, "mean_absolute_difference_in_changes_between_members_as_percent_of_their_mean_size": 22.2}, "HSE06 against r²SCAN+rVV10": {"on_each_member's_sign": {"agree": 3, "disagree": 0}, "on_each_pair's_order": {"agree": 3, "disagree": 0}, "mean_difference": -0.0667, "mean_absolute_difference_as_percent_of_the_mean_size": 0.4, "mean_absolute_difference_in_changes_between_members_as_percent_of_their_mean_size": 7.4}}}]}